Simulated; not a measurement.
{"material": "amorphous Ge₆Se₅₆Te₃₈", "family": "infrared chalcogenide glasses", "design": {"base": "Se", "second": "Te", "second_percent": 38, "third": "Ge", "third_percent": 6, "fourth": null, "fourth_percent": 0}, "nominal_atomic_percent": {"Ge": 6.0, "Se": 56.0, "Te": 38.0}, "method": "One cell of this glass, which learned potentials quenched from the melt and DFT then relaxed. One cell's values scatter about the glass's. The melts were cooled under a load, which was chosen to bring six trial glasses near their measured densities. So fast a quench leaves more disorder than a real glass has, and the composition may really crystallise or unmix. VASP then calculated the cells in r²SCAN+rVV10 at one k-point, without spin. A cell counts as relaxed if no force is over 0.15 eV/Å. A learned potential proposes how the ions follow a strain or a field, and directions in which it slides are pinned. That can leave one cell's modulus a fifth too high. The moduli are Voigt's averages, an upper bound. Neighbours are counted within 0.4 Å of the sum of their covalent radii but not across four-membered rings, and their means are over the atoms. The mean bond length averages each kind of bond's median. The formation energy is from the elements' crystals and molecules, whose runs had their own cutoff and k-meshes, with no correction. The electrons' responses are plain r²SCAN's. The spectrum is of independent electrons on a finer mesh, with the empty bands raised by HSE06's shift. Tauc's line is fitted where α is 100,000 to 400,000 per cm. The index is at 1550 nm, from that spectrum alone. The index leaves out the defects' absorption, below the Tauc gap or under 0.25 eV in r²SCAN. A nearly gapless cell's index can be a fifth from the others'.", "check_against_measurements": {"summary": "Against measurements on chalcogenide films and glasses, this method's mean error, and its root-mean-square error in a change, were: density 3% low and 4% (32 cases, and 1 with no value); Young's modulus 14% low and 20% (32 cases); index 7% high and 11% (18 cases); dielectric constant κ 4% high and 24% (8 cases, and 2 with no value); Tauc gap 22% low and 29% (27 cases). Over amorphous materials of all sorts, they were 1% high and 2% for 50 bond lengths, and 1% high and 13% for 53 coordination numbers. Between like materials the Tauc gap did no better than predicting no change. There were too few cases to judge dielectric constant κ. No formation energy or thermal conductivity was compared.", "properties": {"density": {"bar": "met", "least_change_taken_as_resolved": "10%"}, "Young's modulus": {"bar": "missed, with an error in a change of 20%, against a bar of 13% and 44% for predicting no change", "least_change_taken_as_resolved": "22%"}, "refractive index": {"bar": "missed, with an error in a change of 11%, against a bar of 3.5% and 22% for predicting no change", "least_change_taken_as_resolved": "13%"}, "mean bond length": {"bar": "missed, with an error in a change of 2.7% among films, against a bar of 2% and 22% for predicting no change", "least_change_taken_as_resolved": "4%"}, "mean coordination number": {"bar": "missed, with an error in a change of 13% (15% among films), against a bar of 10% and 69% for predicting no change", "least_change_taken_as_resolved": "17%"}}, "failed": {"Tauc gap, between like materials": "an error in a change of 29%, against a bar of 9% and 24% for predicting no change"}}, "atoms_in_the_cell": {"Ge": 6, "Se": 56, "Te": 38}, "density_g_per_cm3": 4.961, "youngs_modulus_gpa": 16.466, "mean_coordination": 2.26, "mean_bond_length_angstrom": 2.564, "formation_energy_ev_per_atom": 0.048, "bulk_modulus_gpa": 14.045, "shear_modulus_gpa": 6.311, "failures": [], "structure_from_the_learned_potential": {"cubic_cell_side_angstrom": 14.807, "positions_angstrom": {"Ge": [[8.863, 12.141, 10.326], [7.876, 6.436, 11.64], [7.565, 8.948, 8.711], [14.709, 9.33, 8.883], [9.229, 9.52, 5.42], [1.169, 12.109, 8.776]], "Se": [[9.907, 7.216, 0.363], [14.663, 7.064, 8.18], [7.165, 12.352, 11.996], [14.146, 6.46, 13.713], [2.278, 2.568, 0.889], [13.363, 2.536, 13.576], [12.322, 7.128, 7.795], [13.298, 3.527, 0.902], [3.527, 13.207, 3.43], [10.002, 12.641, 14.534], [12.883, 9.653, 10.385], [13.937, 4.379, 5.155], [5.416, 1.158, 9.011], [11.06, 12.884, 10.817], [14.54, 2.101, 2.338], [8.167, 13.089, 8.303], [12.174, 2.544, 7.335], [12.694, 1.601, 3.841], [9.695, 4.844, 5.132], [6.396, 7.315, 9.988], [9.04, 3.352, 12.626], [2.828, 13.467, 7.821], [7.032, 10.309, 0.493], [14.617, 13.286, 10.414], [7.726, 4.179, 10.876], [6.242, 12.497, 0.507], [9.424, 9.882, 9.832], [0.243, 13.853, 5.647], [4.568, 9.567, 12.28], [0.159, 6.291, 4.232], [4.798, 0.628, 12.959], [10.191, 7.022, 11.258], [4.826, 7.685, 2.816], [5.784, 10.406, 8.08], [8.601, 8.616, 3.329], [14.61, 10.99, 7.162], [3.568, 11.571, 12.877], [12.12, 7.733, 5.546], [11.248, 13.345, 5.602], [4.652, 4.682, 12.989], [12.581, 0.412, 8.042], [2.111, 5.515, 3.21], [4.083, 7.94, 0.487], [0.699, 11.274, 0.745], [8.666, 7.772, 6.991], [12.366, 4.079, 10.428], [7.906, 11.428, 5.521], [6.897, 2.125, 4.937], [11.325, 10.88, 0.729], [14.491, 0.666, 9.608], [12.096, 0.558, 13.709], [11.548, 10.025, 5.55], [4.068, 4.554, 8.425], [2.728, 0.16, 0.615], [1.99, 10.091, 9.788], [7.079, 6.833, 13.753]], "Te": [[3.268, 5.142, 5.948], [11.274, 4.992, 12.476], [9.388, 2.967, 1.58], [14.589, 10.583, 3.056], [7.047, 2.248, 0.352], [13.867, 13.312, 14.659], [6.63, 0.731, 11.294], [10.313, 14.524, 1.371], [8.943, 0.767, 8.719], [0.954, 8.106, 12.631], [2.795, 6.204, 9.849], [14.159, 10.34, 12.502], [5.439, 6.935, 5.661], [8.623, 5.34, 2.901], [0.91, 2.973, 6.345], [9.121, 0.432, 5.1], [1.287, 14.384, 13.412], [8.309, 13.576, 3.066], [13.083, 13.865, 3.955], [10.346, 0.504, 11.22], [3.497, 11.218, 5.008], [11.881, 6.778, 2.136], [10.831, 9.114, 13.74], [5.713, 0.796, 2.35], [7.814, 3.824, 6.604], [3.035, 2.853, 12.179], [3.786, 2.847, 2.961], [10.23, 3.683, 8.699], [1.856, 0.817, 4.6], [6.316, 9.862, 3.875], [3.659, 11.963, 0.747], [7.15, 9.834, 12.712], [0.967, 4.508, 10.969], [2.324, 9.22, 3.502], [13.952, 8.111, 0.997], [4.083, 8.592, 7.448], [3.066, 5.688, 0.045], [2.93, 0.873, 9.286]]}}, "structure_relaxed_by_dft": {"cubic_cell_side_angstrom": 14.811, "positions_angstrom": {"Ge": [[9.011, 12.211, 10.339], [8.066, 6.487, 11.496], [7.784, 9.054, 8.57], [14.69, 9.397, 8.855], [9.34, 9.621, 5.548], [1.102, 12.231, 8.63]], "Se": [[10.237, 7.097, 0.365], [14.628, 7.097, 8.255], [7.271, 12.341, 11.926], [14.467, 6.231, 13.432], [2.14, 2.577, 0.762], [13.417, 2.553, 13.553], [12.278, 7.241, 7.855], [13.347, 3.608, 0.846], [3.526, 13.279, 3.496], [10.255, 12.68, 14.617], [12.912, 9.671, 10.422], [13.581, 4.461, 5.025], [4.807, 1.595, 8.772], [11.078, 12.994, 11.216], [14.518, 2.092, 2.311], [8.609, 13.602, 8.386], [11.946, 2.114, 7.249], [12.594, 1.688, 3.802], [9.891, 4.624, 5.463], [6.556, 7.608, 10.011], [9.026, 3.56, 12.915], [2.67, 13.694, 7.703], [7.369, 10.263, 0.375], [14.622, 13.227, 10.419], [7.728, 4.159, 11.054], [6.488, 12.418, 0.469], [9.663, 10.029, 9.653], [0.026, 13.84, 5.533], [4.562, 9.415, 12.541], [14.722, 6.448, 4.374], [4.811, 0.336, 12.704], [10.392, 6.944, 11.09], [5.151, 7.079, 2.884], [6.181, 10.442, 7.51], [8.619, 9.102, 3.345], [14.514, 11.026, 7.108], [3.688, 11.522, 12.917], [12.114, 7.637, 5.543], [11.007, 13.18, 5.429], [4.736, 4.927, 12.881], [12.235, 0.009, 8.154], [1.824, 5.527, 3.357], [4.481, 7.938, 0.705], [0.911, 11.251, 0.404], [8.888, 7.73, 6.947], [12.48, 3.862, 10.356], [8.25, 11.567, 6.334], [6.842, 2.217, 5.036], [11.448, 10.826, 0.817], [14.073, 0.553, 9.665], [12.1, 0.631, 14.035], [11.696, 9.963, 5.371], [4.467, 4.995, 8.28], [2.787, 0.253, 0.455], [1.98, 10.258, 9.752], [7.282, 7.052, 13.625]], "Te": [[2.865, 4.958, 5.718], [11.486, 4.966, 12.396], [9.437, 3.135, 1.703], [14.607, 10.558, 2.644], [7.018, 2.652, 0.531], [14.044, 13.27, 14.478], [5.495, 14.471, 10.433], [9.949, 14.333, 1.671], [8.081, 0.856, 9.826], [1.158, 8.045, 12.417], [2.78, 6.495, 9.622], [14.292, 10.262, 12.503], [5.282, 6.697, 6.45], [8.992, 5.415, 3.239], [0.611, 3.006, 6.168], [8.916, 0.389, 5.132], [1.408, 14.426, 13.219], [7.812, 13.477, 3.241], [12.832, 13.919, 3.855], [10.186, 0.486, 12.059], [3.282, 11.397, 5.172], [12.212, 6.739, 2.104], [11.045, 9.086, 13.798], [5.637, 0.973, 2.356], [7.854, 3.712, 6.816], [3.384, 2.97, 12.084], [3.582, 2.858, 2.899], [10.311, 3.362, 8.813], [1.677, 0.704, 4.457], [6.08, 9.137, 3.965], [3.88, 12.016, 0.71], [7.241, 9.659, 12.644], [1.393, 4.129, 10.368], [2.04, 9.393, 3.692], [14.274, 7.859, 0.714], [3.871, 8.794, 7.779], [3.201, 5.929, 14.772], [2.26, 1.291, 8.864]]}}, "run_times": ["melt and quench on a learned NEP in LAMMPS, and an anneal on PET-MAD-S 1.6, 6 runs (100 atoms): 713 to 982 s each on 4 vCPUs (AMD EPYC, Intel Xeon).", "r²SCAN+rVV10 relaxation in VASP, 6 runs (100 atoms): 1,008 to 2,959 s each on 16 vCPUs (AMD EPYC, Intel Xeon).", "a step, with no result, 4 runs: 146 to 4,883 s each on 16 vCPUs (AMD EPYC, Intel Xeon).", "r²SCAN+rVV10 elastic constants in VASP, 6 runs (100 atoms): 845 to 2,339 s each on 16 vCPUs (AMD EPYC, Intel Xeon).", "HSE06 levels in VASP, 4 runs (100 atoms): 243 to 273 s each on 16 vCPUs (AMD EPYC, Intel Xeon).", "r²SCAN optical spectrum in VASP, 4 runs (100 atoms): 642 to 900 s each on 16 vCPUs (AMD EPYC, Intel Xeon)."]}